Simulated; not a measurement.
{"formula": "PaBr3Cl", "space_group": "Cmcm", "property": "relaxed structure and formation energy", "method": {"name": "r²SCAN+rVV10", "program": "dft", "known_error": "On compounds of Pa to Cm in our tests, with or without rVV10, it missed over 50 measured formation enthalpies by 0.07 to 0.08 eV per atom and 147 volumes by 2.2% on average. Its competing phases and elements may have used any of our builds. Put on one zero, their energies agreed within 0.13 meV per atom in nine of ten, but about one magnetic run in fifty ended in another state."}, "notes": ["The hull is built from a list of measured and predicted phases of these elements, in the same method. Most of those were relaxed by a learned potential and then loosely by DFT, which in a few left the potential's cell as it was.", "In our tests the cohesive energies of Th to Cm missed by up to 1 eV per atom.", "A label such as Br1 counts that element's sites, in the structure's order.", "Our list of phases has no other structure of this formula, so none was compared.", "Few compounds of Pa have been made, so a missing competing phase is likelier than usual.", "A partly filled 5f shell has several states in r²SCAN, and a calculation can end in one that is up to 0.1 eV per atom above the lowest, with another gap and another ranking of the magnetic orders.", "The moments on protactinium are the spins alone, without the orbital moment, which opposes the spin and is usually as large or larger. The real moments on protactinium, and their order, may be quite different, or they may vanish.", "Protactinium has no stable isotope, so this crystal is radioactive.", "r²SCAN+rVV10 can choose the wrong magnetic order, or give one to a crystal that really has none."], "structure": {"cell": {"a": 9.357, "b": 8.464, "c": 8.603}, "sites": [["Pa", "4a", 0, 0, 0], ["Br", "4c", 0, 0.2259, 0.25], ["Br", "8e", 0.2886, 0, 0], ["Cl", "4c", 0, 0.799, 0.25]], "relaxed_in": "r²SCAN+rVV10", "before_relaxation": {"source": "a calculated one from the Alexandria database", "space_group": "Cmcm", "cell": {"a": 10.068, "b": 9.823, "c": 8.453}, "sites": [["Pa", "4a", 0, 0, 0], ["Br", "4c", 0, 0.2015, 0.25], ["Br", "8e", 0.2682, 0, 0], ["Cl", "4c", 0, 0.8226, 0.25]]}}, "values": {"formation_energy_eV_per_atom": -1.767, "energy_above_hull_meV_per_atom": 73, "cohesive_energy_eV_per_atom": 4.29, "band_gap_eV": 0.91, "gap_is_direct": false, "least_direct_gap_eV": 0.93, "density_g_per_cm3": 4.93, "volume_Å3_per_atom": 34.07, "magnetic_order": "antiferromagnetic", "kind_of_order_is_decided_in_this_method": true, "net_moment_μB_per_formula_unit": 0.0, "dimensions_of_bonding": 1, "is_polar": false, "nearest_neighbours_Å": {"Pa–Br": 2.7, "Pa–Cl": 2.74}, "neighbours": {"Pa": "4 Br (2 at 2.70 and 2 at 2.88 Å) and 2 Cl at 2.74 Å [PaBr₄Cl₂ octahedron, angles 80 to 100°]", "Br1": "2 Pa at 2.88 Å (97° apart)", "Br2": "1 Pa at 2.70 Å", "Cl": "2 Pa at 2.74 Å (103° apart)"}, "lowest_mixture_of_other_formulas": [{"formula": "PaBr4", "space_group": "I4_1/a", "share_of_atoms": 0.75, "formation_energy_eV_per_atom": -1.688, "structure_is_by_analogy": true}, {"formula": "PaCl4", "space_group": "I4_1/a", "share_of_atoms": 0.25, "formation_energy_eV_per_atom": -2.297, "structure_is_by_analogy": true}], "energy_above_that_mixture_meV_per_atom": 73}, "notes_on_the_results": {"notes": ["DFT reaches this structure both by itself and after a learned potential has taken the relaxation's first steps. No distortion of lower symmetry was looked for, except any that an order of spins or orbitals brings, so the crystal may be unstable against one.", "Through its 4 Br and 2 Cl, Pa shares edges with 2 Pa.", "The strongest bonds, judged by their lengths, form chains, and the shortest contact between those is Br–Br at 3.73 Å.", "The formation energy is relative to tetragonal Pa, solid Br₂ and Cl₂ molecules.", "The PaBr₄ in the mixture lies 4 meV per atom below a measured form, which is in space group I4_1/amd (COD 1527192).", "The PaCl₄ in the mixture lies 2 meV per atom below a measured form, which is in space group I4_1/amd (COD 4031206).", "The band gap is indirect, from the zone-boundary point k = (0, 0, 0.5) to the zone-boundary point k = (1, 0, 0.5). The least direct gap lies at the zone-boundary point k = (1, 0, 0.5). r²SCAN puts the filled 5f levels of protactinium too high and the empty ones too low, so the real gap may be much wider than r²SCAN's, as it was by 1.5 to 2 eV in our tests of three dioxides. Here k is in the reciprocal axes of the conventional cell.", "Its bands and formation energy have no values with spin–orbit coupling, since the further runs for that didn't find the crystal's gap again, even without the coupling. In r²SCAN+rVV10 their gaps are 0.75 eV with it and 0.80 eV without it, on their own k-mesh."]}, "run_times": {"relaxation_and_ground_state": ["The learned potential PET-MAD, first guess at the structure, which DFT may not use (10 atoms): 10 s on 4 vCPUs (AMD EPYC).", "r²SCAN+rVV10 single point, 4 runs (spin-polarised): from 38 s (10 atoms, 32 k-points, light settings) to 92 s (10 atoms, 48 k-points, light settings) on 4 vCPUs, summing to 3.9 min.", "r²SCAN+rVV10 single point, 4 runs (spin-polarised): from 55 s (20 atoms, 16 k-points, light settings) to 5.3 min (20 atoms, 54 k-points) on 16 vCPUs, summing to 8.7 min.", "r²SCAN+rVV10 relaxation, 9 runs (10 atoms, spin-polarised): from 47 s (60 k-points, 2 steps) to 4.7 min (108 k-points, 2 steps) on 16 vCPUs, summing to 23 min.", "r²SCAN+rVV10 relaxation, 2 runs (20 atoms, spin-polarised): 4.3 min (54 k-points, 2 steps) and 7.2 min (36 k-points, 9 steps) on 32 vCPUs (AMD EPYC).", "r²SCAN+rVV10 single point, 6 runs: from 5 s (10 atoms, 32 k-points, light settings) to 36 s (20 atoms, 16 k-points, spin-polarised, light settings) on 4 vCPUs, summing to 2.1 min.", "r²SCAN+rVV10 single point, 5 runs (spin-polarised, light settings): from 5 s (20 atoms, 16 k-points) to 17 s (20 atoms, 24 k-points) on 16 vCPUs, summing to 53 s.", "r²SCAN+rVV10 relaxation, 4 runs (spin-polarised): from 17 s (10 atoms, 108 k-points, 2 steps) to 1.9 min (20 atoms, 36 k-points, 8 steps) on 16 vCPUs, summing to 3.6 min.", "r²SCAN+rVV10 single point with band energies, 2 runs (10 atoms, spin-polarised): 16 s (32 k-points, bands at 13 k-points) and 32 s (108 k-points, bands at 145 k-points) on 16 vCPUs (Intel Xeon).", "r²SCAN+rVV10 single point with band energies, 2 runs (10 atoms, 108 k-points, spin-polarised): 48 s (bands at 52 k-points) and 94 s (bands at 145 k-points) on 16 vCPUs (Intel Xeon).", "r²SCAN+rVV10+SOC single point with band energies, 2 runs (10 atoms, 32 k-points): 24 s (bands at 13 k-points) and 35 s (with a search for the band edges over many further k-points) on 16 vCPUs (Intel Xeon).", "Together these used 17 vCPU-hours."]}}